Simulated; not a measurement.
{"formula": "AgSiF6", "space_group": "P-1", "property": "relaxed structure and formation energy", "method": {"name": "r²SCAN", "program": "dft", "known_error": "On oxides and halides in our tests, it missed measured formation enthalpies by 0.07 eV per atom and volumes by 1% on average. Its competing phases and elements may have used one too. Put on one zero, their energies agreed within 0.13 meV per atom in nine of ten, but about one magnetic run in fifty ended in another state."}, "notes": ["A learned potential took the relaxation's first steps, and DFT finished it. No distortion of lower symmetry was looked for, except any that an order of spins or orbitals brings, so the crystal may be unstable against one.", "The hull is built from a list of measured and predicted phases of these elements, in the same method. Most of those were relaxed by a learned potential and then loosely by DFT, which in a few left the potential's cell as it was.", "In our tests the cohesive energies of 22 transition metals missed by 0.4 eV per atom on average, and a compound carries its elements' errors in proportion.", "A label such as F1 counts that element's sites, in the structure's order.", "The formation energy is relative to fcc Ag, diamond Si and F₂ molecules.", "Our list of phases has no other structure of this formula, so none was compared.", "r²SCAN can choose the wrong magnetic order, or give one to a crystal that really has none."], "caution": "Some of these results are doubtful; see the notes after them.", "structure": {"cell": {"a": 4.832, "b": 4.94, "c": 5.177, "alpha": 114.98, "beta": 90.67, "gamma": 117.09}, "sites": [["Ag", "1a", 0, 0, 0], ["Si", "1f", 0.5, 0, 0.5], ["F", "2i", 0.1666, 0.6238, 0.3022], ["F", "2i", 0.2906, 0.1523, 0.7279], ["F", "2i", 0.4299, 0.1549, 0.2808]], "relaxed_in": "r²SCAN", "before_relaxation": {"source": "a guess, made by putting other elements into another crystal's structure, and relaxing or resizing it with learned potentials", "space_group": "P-1", "cell": {"a": 4.843, "b": 5.005, "c": 5.177, "alpha": 113.6, "beta": 91.06, "gamma": 118.89}, "sites": [["Ag", "1a", 0, 0, 0], ["Si", "1f", 0.5, 0, 0.5], ["F", "2i", 0.1576, 0.6243, 0.305], ["F", "2i", 0.2938, 0.1485, 0.7261], ["F", "2i", 0.4334, 0.159, 0.2806]]}}, "values": {"formation_energy_eV_per_atom": -2.607, "energy_above_hull_meV_per_atom": 4, "cohesive_energy_eV_per_atom": 4.21, "band_gap_eV": 1.0, "gap_is_direct": false, "least_direct_gap_eV": 1.09, "density_g_per_cm3": 4.3, "volume_Å3_per_atom": 12.06, "magnetic_order": "ferromagnetic", "kind_of_order_is_decided_in_this_method": false, "net_moment_μB_per_formula_unit": 1.0, "dimensions_of_bonding": 3, "is_polar": false, "nearest_neighbours_Å": {"Si–F": 1.65, "Ag–F": 2.12}, "neighbours": {"Ag": "6 F (2 at 2.12, 2 at 2.13 and 2 at 2.50 Å) [AgF₆ octahedron, uneven bonds, angles 83 to 97°]", "Si": "6 F (2 at 1.65 and 4 at 1.72 Å) [SiF₆ octahedron]", "F1": "1 Si at 1.65 Å and 1 Ag at 2.50 Å (Si–F–Ag 138°)", "F2": "1 Si at 1.72 Å and 1 Ag at 2.12 Å (Si–F–Ag 136°)", "F3": "1 Si at 1.72 Å and 1 Ag at 2.13 Å (Si–F–Ag 132°)"}, "shortest_distances_of_other_pairs_Å": {"Ag–Si": 3.52}, "lowest_mixture_of_other_formulas": [{"formula": "SiF4", "space_group": "I-43m", "share_of_atoms": 0.625, "formation_energy_eV_per_atom": -3.381, "structure_is_from": "the Materials Project"}, {"formula": "AgF2", "space_group": "Pbca", "share_of_atoms": 0.375, "formation_energy_eV_per_atom": -1.328, "structure_is_from": "the Materials Project"}], "energy_above_that_mixture_meV_per_atom": 4}, "notes_on_the_results": {"notes": ["The lowest orders that were compared lie within 1 meV per magnetic atom of each other, so in this method the crystal would order only below about 10 K, if at all, unless other pairs of spins couple more strongly.", "Through its 6 F, Ag shares corners with 6 Si. Through its 6 F, Si shares corners with 6 Ag.", "The relaxed crystal is itself among the listed phases, one built by analogy with a form of AgSnF₆.", "The magnetic order is undecided, since the lowest states are too close to rank with confidence.", "The gap depends on the order: in r²SCAN and on the same k-points, another state, with opposed spins and no net moment, has a gap that is 0.10 eV wider.", "The band gap is indirect, from the zone-boundary point k = (0, 0.5, 0) to a point near k = (0.16, 0.21, −0.48). Both edges of the gap belong to the minority spin. The least direct gap within one spin lies at a point near k = (0.05, −0.61, 0.24). Here k is in the reciprocal axes of the conventional cell.", "Without a U, the gap in r²SCAN of a compound with moments on an open d shell can be several times too narrow."]}, "run_times": {"relaxation_and_ground_state": ["The learned potential PET-MAD, first guess at the structure, which DFT may not use (8 atoms): 13 s on 4 vCPUs (AMD EPYC).", "r²SCAN single point, 9 runs (8 atoms): from 6 s (100 k-points, light settings) to 12 s (120 k-points, spin-polarised, light settings) on 4 vCPUs (AMD EPYC), summing to 90 s.", "r²SCAN single point, 7 runs (16 atoms, spin-polarised, light settings): from 3 s (50 k-points) to 8 s (60 k-points) on 16 vCPUs (AMD EPYC), summing to 43 s.", "r²SCAN relaxation, 4 runs (spin-polarised): from 12 s (8 atoms, 100 k-points, 9 steps) to 24 s (16 atoms, 224 k-points, 2 steps) on 16 vCPUs (AMD EPYC), summing to 65 s.", "r²SCAN single point with band energies, 3 runs (8 atoms, 448 k-points, spin-polarised): from 13 s (bands at 15 k-points) to 21 s (bands at 655 k-points) on 16 vCPUs (AMD EPYC), summing to 48 s.", "Together these used 48 vCPU-minutes."]}}